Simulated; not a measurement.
{"property": "capture of carriers at a defect's level", "host": "crystalline InGaZnO₄, with Ga and Zn ordered in rows", "formula": "InGaZnO4", "space_group": "P2/m", "defect": "Al on a site of Zn next to a vacancy of Ga", "symbol": "Al_Zn–v_Ga", "level": "(+1/0)", "series": ["Capture at the levels of Al_Zn–v_Ga in crystalline InGaZnO₄, with Ga and Zn ordered in rows", "Capture at the (+1/0) level of Al_Zn in crystalline InGaZnO₄, with Ga and Zn ordered in rows, alone and with a neighbouring defect", "Capture at the (+1/0) level of v_Ga in crystalline InGaZnO₄, with Ga and Zn ordered in rows, alone and with a neighbouring defect"], "method": "Every value is calculated by DFT, and not measured, in our plane-wave PAW DFT code. Each is under its method's name: the screened hybrid HSE06; DD-r²SCAN, which is r²SCAN with a share of 1/ε∞ = 0.247 of unscreened exact exchange; the middle-range hybrid HISS; or plain r²SCAN, whose gap is too narrow. The cell has 168 sites, on r²SCAN's lattice, with one mean-value k-point and smooth cutoffs centred on 510 eV (HSE06 and HISS) and 540 eV (DD-r²SCAN and r²SCAN). Each charge's start came from a search of many sites, shapes and spins in r²SCAN and HSE06, on an earlier build. HSE06 relaxed those starts. To find two states that a downhill path joins, one charge's structure is then given the other charge and relaxed. Each method relaxed both states at those spins, and followed each along the line through the minima, with closed shells kept unpolarised. Lower electronic states were searched for at both minima's structures, and not at the other points. The points take a looser SCF tolerance than the default, which moved a test's energy by under 0.2 meV. Where the carrier leaves its orbital on the defect, the difference of the two curves is extended as a straight line. Levels have Kumagai and Oba's correction (Phys. Rev. B 89, 195205), and count from that method's own band edges. The ions beyond the cell are added, as a second vibration that a point charge displaces, to the relaxation energies, Huang–Rhys factors, light, barriers and cross-sections. Cross-sections follow Alkauskas, Yan and Van de Walle (Phys. Rev. B 90, 075202), on each method's anharmonic curves. All take HSE06's electron–phonon coupling with the bands within 26 meV of the edge, uncorrected for the cell's charge, and a point charge's Sommerfeld factor at HSE06's harmonic mean mass. That analysis is by our own code. There is no spin–orbit coupling, dispersion term, vibrational entropy or narrowing of the gap by vibrations.", "lab_check": {"result": "This kind missed most of the marks that were set before it was compared with measurements. Only its levels passed. The figures are HSE06's, mostly for Si, Ge and GaN, and no gate oxide or silicon nitride was checked.", "levels": "Passed in HSE06 and DD-r²SCAN, and missed in the other two. 55 of 57 were found, and missed by 0.13 eV on average (10% of the gap), and by up to 0.67. DD-r²SCAN's missed by 0.13, HISS's by 0.18 and r²SCAN's by 0.28. Differences within a host missed by 0.14 eV, which is 90% of their mean size, though those over 0.2 eV had the right sign in 93% of pairs. The only three in oxides (Ga₂O₃ and ZnO) were all about 0.4 eV too shallow (34 to 71% of their depth). HSE06's gaps of GaN and AlN are 8% too narrow, and the other hybrids' 5 to 16% too wide. Oxides' gaps may be further off.", "relaxation_energies": "Missed. 20 were too large by 0.17 eV on average (53% of the measured mean), as an offset and not a factor, and the other hybrids' were larger still. In GaN about 0.07 eV of that comes from how the measured ones are defined. Changes within a host were good to 28%, and those over 0.1 eV had the right sign in 96% of pairs. Ten phonon energies were 37% too low, largely as they leave out the ions beyond the cell.", "light": "Missed. All 16 energies were too low, by 0.45 eV on average (17%; DD-r²SCAN's missed by 12% and HISS's by 11%) and by up to 1.3 in ZnO, though changes over 0.2 eV within a host all had the right sign. Ten widths in GaN were within 11% on average, but their order was unreliable.", "cross_sections": "Missed badly. 30 of 44 got a value. The 16 that release under three times their relaxation energy were off by a median factor of 10, and by up to 10⁵. The other 14 were off by a median factor of about 6,000, and by up to 10¹⁰ or more, nearly all too low, as were all 7 at attractive centres.", "barriers": "Missed. The cross-sections' own had a value for only 11, which missed by 0.02 eV on average, or as much as their size. Of the 16 classical barriers on the curves, 8 were under 0.1 eV, and the rest were 0.12 to 2.3 eV. So a high barrier or a small cross-section here doesn't show that the real capture is slow."}, "known_error": "A random sample, of 69 levels of 25 defects, was repeated in HSE06 in a cell about twice as large, at one k-point. In gaps over 2 eV the levels moved by 0.3% of the gap on average, the relaxation energies by 1.5% of their mean and the barriers by 5% of theirs. In narrower gaps those were 1.3%, 7% and 27%, the last mostly in a few cases. Cross-sections typically moved under twofold, but at worst by over 10⁵ (in Ge). By the later, fuller set of those repeats, about one in nine distances between the minima, and one in seven Huang–Rhys factors, moved by 10% or more. Searching 26 crossings in all coordinates changed their barriers by about 20% of their mean, and lowered 5 by over 0.1 eV. In a small cell, VASP's HSE06 repeated 172 sums of the two relaxation energies to 0.3% of their mean in the wider gaps, and to 0.5% in the narrower. In one more it ended in another electronic state, and was 55% higher. A barrier that rests on an extended curve is rough. Searching 61 defects again, with three times the random moves, found a lower state at 7 of their 183 stable charges (4%).", "definitions": "Q is the mass-weighted distance along the straight line from the higher charge's minimum (x = 0) to the lower's (x = 1). A charge's relaxation energy is its energy at the other's structure above its own minimum. Its phonon energy is from the cell's curvature along Q about that minimum, and its Huang–Rhys factor counts the phonons in its relaxation. A barrier on the curves is the least classical energy at which the two states meet, with the carrier at its band's edge. Tunnelling or a crossing off the line can make a real activation energy far lower, and a repulsive centre's field adds to it. Marcus's is (released − λ)²/4λ, for the mean relaxation energy λ, where the two are within twofold. A capture is inverted if it releases more than the final charge's relaxation energy. Light's energies are vertical ones, between the level and that band's edge. They're given where they lie in the gap and both charges keep the carrier on the defect, and don't show that it glows. A width is at half height, for a Gaussian. It takes one vibration along the line for all those in the cell, and so is narrower than they would give wherever soft and stiff ones both take part. A cross-section is for direct capture by many phonons alone, into one final structure, and is the coefficient over √(3kT/m), with the density-of-states mass. It leaves out capture through excited or hydrogen-like states, other vibrations, Auger capture and light, so a real one can be far larger. The carrier is taken to be in its band, though many oxides trap holes by themselves. A host's atom between the sites, with an empty site beside it, has sometimes just swung aside by about 1 Å, with its bonds whole. A small v is a vacancy.", "notes_with_values_in_HSE06_unless_they_name_another_method": ["Some of these results are doubtful; see the notes after them."], "band_gap_eV": {"HSE06": 3.02, "DD-r²SCAN": 4.08, "HISS": 4.04, "r²SCAN": 1.79}, "level_above_valence_band_eV": {"HSE06": 1.64, "DD-r²SCAN": 2.21, "HISS": 2.18, "r²SCAN": 0.61}, "distance_between_the_minima_u½Å": {"HSE06": 3.82, "DD-r²SCAN": 3.58, "HISS": 3.27, "r²SCAN": 5.03}, "longest_move_of_an_atom_Å": {"HSE06": 0.31, "DD-r²SCAN": 0.3, "HISS": 0.25, "r²SCAN": 0.44}, "part_of_each_relaxation_energy_from_ions_beyond_the_cell_eV": 0.26, "states": [{"charge": 1, "net_spin_μB": 1, "structure_in_HSE06": "One O lies between the sites, with 1 O at 1.31 Å and 1 In at 2.35 Å. One Al lies on a 5-fold site of Zn, with 5 O at 1.80 to 1.97 Å. A 4-fold site of O is empty, 1.13 Å from the O and 4.78 Å from the Al. A 5-fold site of Ga is empty, 1.41 Å from the O and 3.11 Å from the Al. The two empty sites are 1.94 Å apart. Those two atoms are 4.29 Å apart.", "relaxation_is_a_rough_one_from_an_extended_curve_in": "r²SCAN", "relaxation_energy_eV": {"HSE06": 1.37, "DD-r²SCAN": 1.5, "HISS": 1.58, "r²SCAN": 0.89}, "phonon_energy_meV": {"HSE06": 27, "DD-r²SCAN": 30, "HISS": 33, "r²SCAN": 18}, "Huang_Rhys_factor": {"HSE06": 44.0, "DD-r²SCAN": 45.0, "HISS": 44.0, "r²SCAN": 38.0}}, {"charge": 0, "net_spin_μB": 0, "structure_in_HSE06": "One Al lies on a 5-fold site of Zn, with 5 O at 1.80 to 1.97 Å. A 5-fold site of Ga is empty, 3.12 Å from the Al. Of the host's other atoms, these have drawn together: O–O from 2.91 to 1.47 Å. Of the host's other atoms, these have drawn apart: O–In from 2.21 to 2.93 Å.", "relaxation_energy_eV": {"HSE06": 1.54, "DD-r²SCAN": 1.61, "HISS": 1.67, "r²SCAN": 1.34}, "phonon_energy_meV": {"HSE06": 28, "DD-r²SCAN": 30, "HISS": 34, "r²SCAN": 19}, "Huang_Rhys_factor": {"HSE06": 50.0, "DD-r²SCAN": 48.0, "HISS": 45.0, "r²SCAN": 60.0}}], "electron_capture": {"reaction": "Al_Zn–v_Ga(+1) + e⁻ → Al_Zn–v_Ga(0)", "centre": "attractive", "energy_released_eV": {"HSE06": 1.38, "DD-r²SCAN": 1.87, "HISS": 1.87, "r²SCAN": 1.18}, "barrier_on_the_curves_eV": {"HSE06": 0.0, "DD-r²SCAN": 0.01, "HISS": 0.01, "r²SCAN": 0.01}, "Marcus's_barrier_eV": {"HSE06": 0.0, "DD-r²SCAN": 0.02, "HISS": 0.01, "r²SCAN": 0.0}, "emitted_light_eV": {"DD-r²SCAN": 0.26, "HISS": 0.2}, "absorbed_light_that_frees_the_carrier_eV": {"HSE06": 2.75, "DD-r²SCAN": 3.37, "HISS": 3.44}, "no_cross_section": "No usable electron–phonon coupling was obtained."}, "hole_capture": {"reaction": "Al_Zn–v_Ga(0) + h⁺ → Al_Zn–v_Ga(+1)", "centre": "neutral", "energy_released_eV": {"HSE06": 1.64, "DD-r²SCAN": 2.21, "HISS": 2.18, "r²SCAN": 0.61}, "barrier_rests_on_an_extended_curve_in": "HSE06, DD-r²SCAN, HISS and r²SCAN", "barrier_on_the_curves_eV": {"HSE06": 0.01, "HISS": 0.07, "r²SCAN": 0.03}, "Marcus's_barrier_eV": {"HSE06": 0.01, "DD-r²SCAN": 0.07, "HISS": 0.05, "r²SCAN": 0.06}, "emitted_light_eV": {"HSE06": 0.27, "DD-r²SCAN": 0.72, "HISS": 0.6}, "its_width_at_0_K_eV": {"DD-r²SCAN": 0.49}, "absorbed_light_that_frees_the_carrier_eV": {"DD-r²SCAN": 3.82, "HISS": 3.85}, "doubts_on_the_cross_section": "The coupling along the line is very weak, as it is where symmetry forbids it, so other vibrations, or a band just past the edge, may carry the capture.", "direct_multiphonon_cross_section_at_300_K_cm²": {"HSE06": 4e-16, "DD-r²SCAN": 1.9e-17, "HISS": 5.6e-17, "r²SCAN": 3.6e-16}, "its_range_among_the_hybrids_in_decades": 1.3, "in_HSE06": {"coupling_eV_per_u½Å": 0.0031, "coupling_taken_at": "Al_Zn–v_Ga(+1)", "Sommerfeld_factor_at_300_K": 1.0, "coefficient_at_300_K_cm³_per_s": 3.2e-09, "cross_section_cm²": {"150 K": 5.8e-16, "450 K": 3e-16}, "its_activation_energy_near_300_K_eV": -0.02}}, "agreement_between_methods": {"the_level_lies": {"in the gap's upper half": "HSE06, DD-r²SCAN and HISS", "in the gap's lower half": "r²SCAN"}, "the_lower_barrier_on_the_curves_is": {"neither, within 0.05 eV or both too high": "HSE06 and r²SCAN", "the electron's": "DD-r²SCAN and HISS"}, "the_electron's_capture_is": {"not inverted": "HSE06 and r²SCAN", "inverted": "DD-r²SCAN and HISS"}, "the_hole's_capture_is": {"inverted": "HSE06, DD-r²SCAN and HISS", "not inverted": "r²SCAN"}, "range_of_λ_among_the_hybrids_as_percent_of_its_mean": 11}, "atoms_in_HSE06": {"orbital_that_takes_the_carrier": "By Löwdin's projections at x = 0.5 and one k-point, which can make like atoms differ, it has 48% on O1 (mostly p) and 36% on O2 (mostly p), and 1% on the half of the atoms that is furthest from the defect.", "bonds_and_near_distances_that_change_most_Å_from_+1_to_0": ["O3–O1 3.664 → 3.943", "In1–O1 2.346 → 2.108", "O5–O1 3.146 → 3.333", "O2–Zn1 2.173 → 2.009", "O2–O1 1.307 → 1.470", "O1–O8 3.047 → 3.176", "Zn2–O2 2.115 → 2.015", "Zn2–O12 2.002 → 2.087", "Zn1–O11 1.979 → 2.057"], "shortest_distances_between_a_vacancy's_neighbours_Å": ["O–O 1.31 → 1.47 (2.91 in the perfect crystal)", "O–O 2.79 → 2.80 (2.72 in the perfect crystal)", "O–O 3.06 → 3.10 (2.72 in the perfect crystal)", "O–O 3.05 → 3.13 (2.61 in the perfect crystal)", "O–O 3.05 → 3.18 (2.85 in the perfect crystal)", "O–O 3.15 → 3.33 (2.85 in the perfect crystal)"], "columns": "atom | place at x = 0, in Å from the defect's middle | move to x = 1, in Å | moments at x = 0 and 1, in μB | Bader charges likewise", "nearest_atoms": ["Al1 | -0.19 -1.54 -2.59 | -0.01 0.00 0.00 | 0.00 0.00 | 2.58 2.58", "O1 | 0.57 0.70 0.99 | -0.14 0.04 0.28 | 0.53 0.00 | -0.34 -0.70", "O2 | 1.22 1.24 -0.01 | -0.04 -0.04 0.09 | 0.38 0.00 | -0.46 -0.72", "O3 | -0.10 0.26 -2.59 | -0.03 -0.01 -0.02 | 0.00 0.00 | -1.46 -1.46", "O4 | 1.43 -2.37 -2.69 | 0.00 0.00 0.00 | 0.00 0.00 | -1.48 -1.48", "O5 | -0.14 -1.83 -0.74 | 0.00 -0.02 -0.01 | 0.00 0.00 | -1.42 -1.42", "O6 | -1.85 -2.43 -2.59 | -0.01 0.01 0.01 | 0.00 0.00 | -1.46 -1.46", "O7 | -0.28 -1.54 -4.55 | 0.00 -0.01 0.00 | 0.00 0.00 | -1.40 -1.40", "O8 | -1.97 1.49 -0.50 | -0.09 0.03 -0.04 | 0.01 0.00 | -1.30 -1.30", "In1 | 1.58 1.46 2.96 | -0.01 -0.03 -0.06 | 0.01 0.00 | 1.97 1.97", "In2 | -1.98 1.45 3.03 | 0.08 -0.01 -0.13 | 0.00 0.00 | 1.94 1.95", "In3 | -0.21 -1.64 3.15 | 0.04 0.06 -0.11 | 0.00 0.00 | 1.95 1.95", "O9 | -0.20 2.24 3.82 | 0.00 0.03 0.02 | 0.00 0.00 | -1.29 -1.30", "O10 | 1.39 -0.47 3.84 | 0.03 -0.03 0.04 | 0.00 0.00 | -1.29 -1.30", "Zn1 | 3.19 0.31 -0.09 | -0.18 0.06 0.06 | 0.03 0.00 | 1.37 1.36", "Zn2 | 1.42 3.34 -0.05 | -0.04 -0.14 0.02 | 0.01 0.00 | 1.36 1.36", "O11 | 4.82 1.40 -0.32 | -0.05 -0.01 -0.01 | 0.00 0.00 | -1.34 -1.34", "O12 | 3.16 4.29 -0.33 | -0.02 -0.02 -0.01 | 0.00 0.00 | -1.34 -1.34"]}, "curves_in_HSE06": {"columns": "x | Q in u½Å | the cell's energy in eV above its own minimum, of Al_Zn–v_Ga(+1) | of Al_Zn–v_Ga(0). Brackets mark a point that the curve leaves out, as one charge's electrons are changing their state there or before it, and a dash one that wasn't obtained.", "points": ["-1.38 | -5.27 | 2.593 | –", "-1.02 | -3.89 | 1.403 | (4.247)", "-0.67 | -2.57 | 0.606 | (3.209)", "-0.33 | -1.27 | 0.146 | 2.214", "0.00 | 0.00 | 0.000 | 1.283", "0.25 | 0.95 | 0.079 | 0.730", "0.50 | 1.91 | 0.310 | 0.328", "0.75 | 2.86 | 0.675 | 0.083", "1.00 | 3.82 | (1.107) | 0.000", "1.33 | 5.06 | (1.558) | 0.144", "1.67 | 6.36 | – | 0.604", "2.01 | 7.67 | – | 1.402", "2.37 | 9.06 | – | 2.597"]}, "host_crystal": {"primitive_cell_Å": ["6.6346 0.0248 0.0275", "-1.6479 2.8543 0.0000", "1.6985 0.9806 8.6074"], "supercell_matrix": [[-2, -3, 1], [0, 3, -1], [-1, -3, -1]], "nearest_image_Å": 13.2, "means_over_directions_in_r²SCAN": {"optical_permittivity": 4.05, "static_permittivity": 11.9, "mean_longitudinal_optical_phonon_meV": 70}, "masses_of_one_band_and_valley_in_HSE06": {"electron": {"density_of_states": 0.25, "harmonic_mean": 0.25}, "hole": {"density_of_states": 2.1, "harmonic_mean": 1.7}}}, "notes_on_the_results": {"notes_with_values_in_HSE06_unless_they_name_another_method": ["Al_Zn–v_Ga(0) is never the lowest charge (a negative U), by at least 0.20 eV: +1 and -2 are equal at 1.44 eV from the valence band's edge.", "In r²SCAN the search's lowest Al_Zn–v_Ga(0) had a net spin of 2 μB, but that method's values here are at HSE06's spin.", "In HSE06 the carrier changes its orbital on the defect between the minima. The curves keep to one orbital, so barriers beyond that change are less sure."]}, "run_times": ["HSE06 relaxation and search for lower electronic states in our DFT code, 3 runs (167 atoms): 27 to 38 s each on one H100.", "HSE06 in our DFT code: both charges' relaxations, the points of both curves, and the searches for lower electronic states (167 atoms): 260 s on one H100.", "HSE06 relaxation of the perfect supercell, and band edges in the primitive cell, in our DFT code (168 atoms): 20 s on one H200.", "HSE06 electron–phonon couplings with the band edges in our DFT code (167 atoms): 179 s on one H100.", "DD-r²SCAN in our DFT code: both charges' relaxations, the points of both curves, and the searches for lower electronic states (167 atoms): 430 s on one H100.", "DD-r²SCAN relaxation of the perfect supercell, and band edges in the primitive cell, in our DFT code (168 atoms): 27 s on one H200.", "HISS in our DFT code: both charges' relaxations, the points of both curves, and the searches for lower electronic states (167 atoms): 421 s on one H100.", "HISS relaxation of the perfect supercell, and band edges in the primitive cell, in our DFT code (168 atoms): 41 s on one H200.", "r²SCAN in our DFT code: both charges' relaxations, the points of both curves, and the searches for lower electronic states (167 atoms): 1,187 s on 32 vCPUs (AMD EPYC 9755).", "r²SCAN relaxation of the perfect supercell, and band edges in the primitive cell, in our DFT code (168 atoms): 18 s on 32 vCPUs (AMD EPYC)."]}